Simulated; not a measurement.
{"material": "amorphous In₀.₉P₀.₁O₁.₆ on Si", "family": "amorphous insulators on silicon, germanium and other cubic channels", "design": {"channel": "Si", "host": "In", "guest": "P", "share": 0.1, "nitrogen": 0}, "what": "band alignment of amorphous In₀.₉P₀.₁O₁.₆ and Si(001), as the mean of 10 stacks", "method": "A stack is periodic, with two abrupt interfaces on Si(001), and has no native oxide, interlayer, hydrogen or fixed charge. The insulator has just enough extra anions to take the electrons of the faces' cut bonds. The insulator was melted and quenched between the faces by the learned potential PET-MAD, with every mass set to 25 u, under restraints that keep the channel whole, its back bonds free of anions, the anions apart and the film unpolarised. Then r²SCAN relaxed it for up to about eight steps at one k-point, with the channel's inner planes held, and lined up the two sides by the potentials at their atoms. The insulator's edges are medians over 6 cells of the glass alone, which PET-MAD quenched and r²SCAN relaxed. They are from PBE0 with 1/ε∞ of exact exchange, in one snapshot of PET-MAD's zero-point and 300 K vibrations. The channel's edges are HSE06's at r²SCAN's lattice, with the valence edge raised as spin–orbit coupling raises r²SCAN's. The code is our DFT code, but for the channel's lattice and spin–orbit shift and the glass's ε∞, which are VASP's. The optical permittivity is from r²SCAN in VASP.", "check_against_measurements": {"summary": "This method failed its check, against internal photoemission from one group on 12 channels and photoemission from seven groups on silicon. Between channels, a change in the insulator's conduction edge over the channel's valence edge was 0.68 eV off (root mean square), where 0.5 was allowed and predicting no change gives 0.70. A change of insulator was 0.69 eV off for electrons, against 0.64, and 0.87 for holes, against 0.92. Without silica, both were about twice as far off as predicting no change. Against internal photoemission, the conduction edges of insulators other than silica lay 0.5 eV too low on silicon, on average, and 0.5 eV too high on germanium. Barriers for holes were 0.7 eV too high on average, and Al₂O₃'s and HfO₂'s on silicon 0.9 to 2.3 eV too high. Nine of the alloy channels weren't compared, SiGe among them. The channel's gap, which the barrier for electrons subtracts, is unchecked, as are the density, the permittivity and the bonds.", "properties": {}}, "caveats": ["The potential feels no long-range field, and it sets where the ions near the interface end up, and so the interface's dipole. Melting eight pairs again in r²SCAN moved their mean barriers by up to 0.7 eV, and the standard errors leave that out.", "A stack has a gap if r²SCAN gives it over 0.3 eV at its one k-point. The others are averaged in, and the mean is unsound if they are the majority.", "By our own rule, a cell is partly crystallised if its cations' strongest Bragg peak is over half a perfect crystal's. Glassy ones have 0.15 to 0.4 of it, and some lie between.", "The hybrid's gaps of these glasses can miss those of real films by about 2 eV either way. Silica's is 9.9 eV against a measured 8.9 (Afanas'ev and Stesmans, 2000)."], "percent_of_stacks_with_a_gap": 20.0, "channel_gap_ev": 1.117, "values": {"electron_barrier_ev": null, "hole_barrier_ev": null, "insulator_gap_ev": 2.995, "density_g_cm3": 6.199, "optical_permittivity": 4.118}, "standard_errors_of_sampling": {"electron_barrier_ev": 0.063, "hole_barrier_ev": 0.067, "insulator_gap_ev": 0.049, "density_g_cm3": 0.069, "optical_permittivity": 0.049}, "standard_deviation_between_stacks_ev": 0.187, "with_the_glass_edges_from": {"r2scan": {"electron_barrier_ev": null, "hole_barrier_ev": null}, "hse06": {"electron_barrier_ev": null, "hole_barrier_ev": null}, "dielectric_dependent_pbe0_at_rest": {"electron_barrier_ev": null, "hole_barrier_ev": null}}, "partly_crystallised_but_counted_with_the_rest": {"stacks": "0 of 10", "cells_of_the_glass": "0 of 6"}, "definitions": "The barrier for holes is the channel's valence edge less the insulator's, and that for electrons is the insulator's conduction edge less the channel's. By our own rule, the glass's valence edge passes over one filled level for every 20 anions, which in oxides usually puts it 0.2 to 0.7 eV under the highest, and with nitrogen can put it further. Its conduction edge passes over up to as many empty levels that are spread over fewer than ten atoms.", "notes_on_the_results": {"why_null": "Most of this design's stacks have no gap, so charge can cross their interfaces and pin the line-up. The mean barriers are left null, as are those of each stack with no gap."}, "run_times": ["r²SCAN and HSE06 on the channel's crystal in our DFT code (8 atoms): 26 s on 16 vCPUs (Intel Xeon).", "melt, quench and vibrations of the glass with PET-MAD, 6 runs (114 atoms): 1,797 to 3,970 s each on 4 vCPUs (AMD EPYC).", "r²SCAN relaxation of the glass in our DFT code, 6 runs (114 atoms): 369 to 705 s each on 16 vCPUs (AMD EPYC, Intel Xeon).", "levels of the glass in our DFT code, once with HSE06 and twice with dielectric-dependent PBE0, 6 runs (114 atoms): 285 to 582 s each on 16 vCPUs (AMD EPYC).", "melt and quench of the insulator on the channel with PET-MAD, 10 runs (234 atoms): 778 to 1,244 s each on 16 vCPUs (AMD EPYC).", "r²SCAN relaxation of the stack in our DFT code, 10 runs (234 atoms): 171 to 320 s each on 16 vCPUs (AMD EPYC, Intel Xeon)."]}